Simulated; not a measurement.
{"formula": "KErO2", "space_group": "R-3m", "property": "Seebeck coefficient against doping and temperature", "of": {"carriers": "holes"}, "method": {"name": "Boltzmann equation at a constant relaxation time, on r²SCAN's bands with spin–orbit coupling", "program": "VASP 6.6.1 and BoltzTraP2 26.3.1", "known_error": "In our only tests with gaps over 1 eV in r²SCAN, on three oxides and TiCoSb, whose gaps reach 2.2 eV, it fell short of all 14 measured coefficients, typically by a third."}, "notes": ["The bands are VASP's, with its own PAW files, since our DFT code can't give spin–orbit coupling with the PAW files that we made to hold 4f in the core. So their gap without the coupling can differ from the ground state's.", "BoltzTraP2 interpolated the bands from 268 k-points that symmetry leaves distinct, and misses further points near the edges by about 1 meV.", "Each mass is that of one parabolic band with as many holes and the same conductivity or Seebeck coefficient.", "The values without an axis are for grains of all orientations side by side.", "While one sign of carrier conducts, the coefficient depends on how the relaxation time changes with energy, and not on its length. The second set of values has scattering in proportion to the density of states, which in doped crystals missed measurements by more, nearly always falling short, and sometimes had the wrong sign.", "Doping only moves the Fermi level in the static crystal's bands, which is crude at 10²¹ per cm³. Phonon drag and polarons are left out, and whether the crystal can be so doped or so heated isn't calculated.", "The remaining notes are on the crystal's structure and ground state.", "Er is calculated as trivalent, with its 4f electrons held in the core, so their moment and levels are left out. Its PAW file is pslibrary's, regenerated with an added f projector that was set by agreement with VASP.", "The gap in r²SCAN is usually too narrow, but the 4f levels that are left out, above all Pr's and Tb's, can really lie inside a wide gap, and make the real one narrower still."], "caution": "Some of these results are doubtful; see the notes after them.", "values": {"net_doping_per_cm3": [1e+18, 1e+19, 1e+20, 1e+21], "seebeck_coefficient_microvolt_per_K": {"300 K": [632, 437, 262, 156], "600 K": [815, 617, 422, 242], "900 K": [885, 687, 489, 296]}, "seebeck_coefficient_with_scattering_by_density_of_states_microvolt_per_K": {"300 K": [501, 306, 127, 16], "600 K": [661, 463, 268, 102], "900 K": [758, 560, 363, 181]}, "seebeck_coefficient_by_axis_microvolt_per_K": {"a": {"300 K": [630, 434, 259, 151], "600 K": [810, 612, 417, 238], "900 K": [882, 684, 487, 294]}, "c": {"300 K": [660, 465, 296, 200], "600 K": [851, 653, 457, 270], "900 K": [901, 703, 504, 308]}}, "conductivity_over_relaxation_time_1e18_per_ohm_m_s": {"300 K": [0.014, 0.14, 1.3, 10], "600 K": [0.0084, 0.084, 0.83, 7.5], "900 K": [0.0063, 0.063, 0.63, 6.0]}, "conductivity_over_relaxation_time_by_axis_1e18_per_ohm_m_s": {"a": {"300 K": [0.019, 0.19, 1.8, 14], "600 K": [0.011, 0.11, 1.1, 9.9], "900 K": [0.0083, 0.082, 0.82, 7.8]}, "c": {"300 K": [0.0035, 0.035, 0.33, 3.2], "600 K": [0.0029, 0.029, 0.29, 2.8], "900 K": [0.0025, 0.025, 0.25, 2.4]}}, "fermi_level_below_the_valence_band_top_eV": {"300 K": [-0.11, -0.05, 0.01, 0.1], "600 K": [-0.33, -0.21, -0.09, 0.04], "900 K": [-0.58, -0.4, -0.22, -0.04]}, "conductivity_mass_in_electron_masses": {"300 K": [2.0, 2.0, 2.2, 2.7], "600 K": [3.3, 3.3, 3.4, 3.7], "900 K": [4.5, 4.5, 4.5, 4.7]}, "seebeck_mass_in_electron_masses": {"300 K": [2.9, 3.0, 3.5, 6.5], "600 K": [6.0, 6.1, 6.2, 6.9], "900 K": [6.9, 6.9, 6.9, 7.1]}, "highest_power_factor_over_relaxation_time_1e10_W_per_m_K2_s": {"300 K": 25, "600 K": 44, "900 K": 53}, "doping_at_that_power_factor_per_cm3": {"300 K": 1e+21, "600 K": 1e+21, "900 K": 1e+21}, "seebeck_coefficient_at_that_power_factor_microvolt_per_K": {"300 K": 156, "600 K": 242, "900 K": 296}, "gap_of_these_bands_eV": 4.55}, "structure": {"cell": {"a": 3.409, "c": 18.545}, "sites": [["K", "3a", 0, 0, 0], ["Er", "3b", 0, 0, 0.5], ["O", "6c", 0, 0, 0.2282]], "relaxed_in": "r²SCAN", "starting_structure": "a calculated one from the Materials Project"}, "ground_state": {"method": "r²SCAN", "program": "our DFT code", "energy_above_hull_meV_per_atom": 0, "magnetic_order_without_4f_moments": "none"}, "notes_on_the_results": {"notes": ["The bands have a gap of 4.55 eV, against a gap of 4.60 eV without spin–orbit coupling. The 4f electrons of Er are held in the core. That leaves out their moments, which would scatter the carriers, and their levels, which may lie in the gap and trap them.", "Within 0.3 eV of their top, the valence bands have maxima at Γ (one valley), at Γ (one valley, 0.08 eV lower), at a point near k = (0.27, 0, 0.94) (6 valleys, 0.12 eV lower), at a point near k = (0.16, 0, 0.28) (one valley, 0.24 eV lower) and further off at other points. Here k is in the reciprocal axes of the conventional cell. Valleys with a barrier of under 15 meV between them count as one.", "The highest power factor is sought among the dopings of 10¹⁷ to 10²¹ per cm³ that give the coefficient the carriers' own sign, and leave the Fermi level within 0.5 eV of the gap. At 300, 600 and 900 K it is still rising at one of those limits.", "The remaining notes are on the crystal's structure and ground state.", "Learned potentials relaxed some other structures of this formula and put them higher, and DFT didn't calculate them, so one may still be lower."]}, "run_times": {"this_property": ["VASP, r²SCAN single point, 2 runs (4 atoms): 31 s (81 k-points, light settings) and 48 s (432 k-points) on 4 vCPUs.", "VASP, r²SCAN single point with band energies (4 atoms, 196 k-points, bands at 106 k-points): 99 s on 4 vCPUs (AMD EPYC).", "VASP, r²SCAN+SOC single point with band energies, 3 runs (4 atoms, 196 k-points): from 3.8 min (bands at 50 k-points) to 11 min (bands at 174 k-points) on 4 vCPUs (AMD EPYC), summing to 22 min.", "BoltzTraP2, band interpolation and Boltzmann transport (4 atoms, 5 bands, 268 irreducible k-points): 7 s on 4 vCPUs (Intel Xeon).", "BoltzTraP2, band interpolation and search for valleys (4 atoms, 5 bands, 268 irreducible k-points): 5 s on 4 vCPUs (Intel Xeon).", "Together these used 99 vCPU-minutes."]}}